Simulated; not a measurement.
{"title": "HF adding across the Si–N back bond (to *NH) of (*N)₂(*NH)Si(NH₂), with a neighbouring group of the surface as the proton's relay, on β-Si₃N₄(0001) with 6.0 NH₂ and 6.0 NH per nm²", "sort": "addition across a back bond", "process": "chemical etching, by neutral molecules or atoms in a vacuum, with no ions, light or solvent", "equation": "(*N)₂(*NH)Si(NH₂) + HF(g) → (*N)₂SiF(NH₂)···*NH₂", "notation": "A star marks an atom that is bound to the rest of the solid, a dot a dangling bond, and (g) one molecule or atom in the gas.", "surface": "β-Si₃N₄(0001) with 6.0 NH₂ and 6.0 NH per nm².", "molecules": ["HF, hydrogen fluoride"], "series": [{"series": "A molecule breaks one of a surface atom's bonds (the etchant: HF; the surface: β-Si₃N₄(0001) with 6.0 NH₂ and 6.0 NH per nm²; the site: 1; the bond: to *NH (a back bond); the atom's end groups: (NH₂); the atom's bonds to the solid: 3)", "what_changes": "the proton's relay", "here": "a group of the surface"}, {"series": "A molecule breaks one of a surface atom's bonds (the etchant: HF; the proton's relay: a group of the surface; the surface: β-Si₃N₄(0001) with 6.0 NH₂ and 6.0 NH per nm²; the site: 1; the atom's end groups: (NH₂); the atom's bonds to the solid: 3; the kind of bond: one to the solid)", "what_changes": "the bond", "here": "to *NH (a back bond)"}, {"series": "A molecule breaks one of a surface atom's bonds (the etchant: HF; the proton's relay: a group of the surface; the surface: β-Si₃N₄(0001) with 6.0 NH₂ and 6.0 NH per nm²; the site: 1; the bond: to *NH (a back bond); the atom's bonds to the solid: 3)", "what_changes": "the atom's end groups", "here": "(NH₂)"}, {"series": "A molecule breaks one of a surface atom's bonds (the etchant: HF; the proton's relay: a group of the surface; the atom's end groups: (NH₂); the atom's bonds to the solid: 3; the kind of bond: one to the solid)", "what_changes": "the surface and its site, and where an atom has unlike bonds the one that breaks", "here": "β-Si₃N₄(0001) with 6.0 NH₂ and 6.0 NH per nm²; site 1; (*N)₂(*NH)Si(NH₂); bond to *NH (a back bond)"}], "method": {"slab": "The slab was cut from the bulk crystal, with five atomic planes. Its lowest layers are held at the bulk's places, and their cut bonds are capped with H. Its top was annealed with the learned potential PET-MAD-S 1.6, and r²SCAN+rVV10 then chose among several forms. For this record DFT relaxed all but the 60 held atoms of the slab's 159 (Si₄₅N₆₉H₄₅), in a periodic cell of 13.16 by 13.16 Å at 120° (1.50 nm²) that is 25 Å high.", "dft": "Plane-wave PAW DFT, with a cutoff of 570 eV (around which the plane waves fade out), the Γ point alone, Gaussian smearing of 0.01 eV and a dipole correction. Each gas is one molecule in a box, at the same cutoff. Structures were converged on r²SCAN+rVV10's own forces, to 0.03 eV/Å unless a doubt says otherwise, by our optimiser, in which a learned potential only chooses the next point. Each energy is then a single point with a search for lower electronic states, magnetic ones included. The values in HSE06-D3(BJ), rev-vdW-DF2, RPBE and ωB97M-V are such single points on r²SCAN+rVV10's structures, and not those methods' own minima or saddles. RPBE has no dispersion term, so can put a state that dispersion binds, as it does a large adsorbed molecule, far too high.", "search": "Paths were searched with the potential PET-MAD (PET-MAD-S 1.6, learned from r²SCAN without spin), with D3(BJ) added. From 2 choices of reacting atoms it relaxed 153 poses with the bonds half made, tried to climb from 3 of them to saddles, and drove the bonds from 16 other starts, and found 8 paths, repeats included. 6 of the lowest paths were then tried in DFT. The record gives one that runs downhill from the gas if there is one, and otherwise the lowest, preferring those without side reactions. Each saddle has a negative curvature in DFT, and was followed down on both sides. A lower path, or another reaction altogether, may exist. Any barrier between the gas and the path's start wasn't searched for in DFT. Beside those counts, a second search from 24 new starts, with another learned potential, offered DFT two further paths. The lowest product was also sought by a second search, from new starts. Paths were only sought at the bonds that have a relay nearby, but products at any of the site's like bonds. Adsorbed forms were then sought again, by 230 relaxations on PET-MAD, this time also keeping those in which a proton passes to a base. Some began on the nearby NH₂ groups, which was only tried for hydrogen halides. DFT relaxed none of the new forms.", "clusters": "A value “on a cluster” is the slab's in ωB97M-V, plus the named method's less ωB97M-V's on H15FN6Si3, which is cut from each structure around the reacting atoms, with H on its 9 cut bonds. A gas is its own cluster. Those runs are the DFT code's, all-electron and scalar-relativistic, with the functionals in x2c-TZVPPall with added diffuse functions, and with no counterpoise correction. CCSD(T) is on restricted Hartree–Fock orbitals, with a frozen core and frozen natural orbitals, in x2c-TZVPPall, and MP2 adds the step to x2c-QZVPPall with diffuse functions, without extrapolating. Whatever the cluster leaves out, such as most of a molecule's binding by dispersion, stays the hybrid's. As a test of the cut, the change from r²SCAN+rVV10 to ωB97M-V in the barrier differs by 0.01 eV between cluster and slab, or 1% of that value.", "zero_point_terms": "They are harmonic, from the vibrations of 15 atoms at and around the reacting bonds, with all the others held.", "warnings": "The optimiser's points go through the program's interface for dynamics, which can warn of a trajectory's energy whenever the search jumps to an unrelated structure. A real change of electronic state at a given structure shows against its single point, and is then listed as a doubt."}, "known_errors": ["Where 17 saddles from the same search were set against experiments, mostly for small molecules on silicon and metals, r²SCAN+rVV10's energy from the gas was off by 0.38 eV on average (70% of their mean size), and too low in 16. Against seven measured activation energies of eliminations from silanes, halodisilanes and germanes in the gas, r²SCAN+rVV10 with zero-point terms was off by 0.18 eV on average (8%), and missed our mark on the changes between like reactions (0.28 eV off, or about 100% of their mean size). On those molecules ωB97M-V (7%) and CCSD(T) (5%) met our marks. The highest step of one atom's removal didn't predict the measured activation energies of eight whole etches of Si and SiO₂, and missed our mark. Three of those, all by halogens or their atoms, had a stage for which no path to a stable product was found, and the other five were off by 0.8 eV on average (about 80%).", "In a random 44 steps with a whole barrier, a harder search from another seed moved that by a mean 0.04 eV (3%), and lowered no highest saddle by over 0.05 eV, but in two it found only a barrier 0.3 or 0.5 eV (5 or 48%) higher. Of eight with a partial or stray path, it lowered one by 1.05 eV (75% of those barriers' mean). Of 11 with no barrier, it gave a saddle in one. ", "Energies are electronic ones, extrapolated to no smearing, with no zero-point, thermal or entropy terms and no spin–orbit coupling. They hold for this slab and coverage, and the slab's size wasn't varied for this case.", "A lower adsorbed form may still lie nearby. "], "doubts": ["The crystal's own narrow channels run straight through the slab, to its held back."], "reacting_bonds": {"mechanism_searched": "The reacting Si atom gains F, and its N gains H. The proton goes by way of a neighbouring group of the surface, which takes it and gives up one of its own. The learned potential found no product in which those two stay apart, so they may keep a dative bond (···).", "site_and_mechanism": "by a relay", "bonds_to_form": ["Si85–F160", "N143–H161", "N99–H149"], "bonds_to_break": ["F160–H161", "N143–H149"], "bonds_free_to_break_or_stay": ["Si85–N99"]}, "outcome": "Two saddles were found on the path.", "values": [{"quantity": "barrier", "definition": "The energy of saddle 2 less that of the path's start. It's the path's largest rise from a minimum to a later saddle.", "eV": {"r²SCAN+rVV10": 1.3, "CCSD(T) on a cluster": 1.39, "HSE06-D3(BJ)": 1.42, "rev-vdW-DF2": 1.33, "RPBE": 1.66, "ωB97M-V": 1.29}, "agreement": "The slab's 4 methods with dispersion span 0.13 eV, or 10% of r²SCAN+rVV10's value.", "zero_point_term_to_add_eV": {"r²SCAN+rVV10": 0.04}}, {"quantity": "saddle's energy from the gas", "definition": "The energy of saddle 2 less that of the reactants apart. It's negative where the saddle lies below the gas's level.", "eV": {"r²SCAN+rVV10": 0.5, "CCSD(T) on a cluster": 0.75, "HSE06-D3(BJ)": 0.7, "rev-vdW-DF2": 0.59, "RPBE": 1.16, "ωB97M-V": 0.62}, "agreement": "The slab's 4 methods with dispersion agree on the sign, and span 0.20 eV, or 40% of r²SCAN+rVV10's value. RPBE, without dispersion, has the same sign as r²SCAN+rVV10.", "zero_point_term_to_add_eV": {"r²SCAN+rVV10": 0.12}}, {"quantity": "reverse barrier", "definition": "The energy of saddle 2 less that of the path's end. It's the largest such rise on the way back from the path's end.", "eV": {"r²SCAN+rVV10": 0.28, "CCSD(T) on a cluster": 0.34, "HSE06-D3(BJ)": 0.29, "rev-vdW-DF2": 0.26, "RPBE": 0.3, "ωB97M-V": 0.27}, "agreement": "The slab's 4 methods with dispersion span 0.03 eV, or 11% of r²SCAN+rVV10's value.", "zero_point_term_to_add_eV": {"r²SCAN+rVV10": -0.04}}, {"quantity": "adsorption energy", "definition": "The energy of the path's start less that of the reactants apart. It's negative where the gas binds, before it reacts. Only places near the reacting sites were searched.", "eV": {"r²SCAN+rVV10": -0.8, "CCSD(T) on a cluster": -0.64, "HSE06-D3(BJ)": -0.72, "rev-vdW-DF2": -0.73, "RPBE": -0.5, "ωB97M-V": -0.68}, "agreement": "The slab's 4 methods with dispersion agree on the sign, and span 0.12 eV, or 15% of r²SCAN+rVV10's value. RPBE, without dispersion, has the same sign as r²SCAN+rVV10.", "zero_point_term_to_add_eV": {"r²SCAN+rVV10": 0.08}}, {"quantity": "reaction energy", "definition": "The energy of the path's end less that of the reactants apart. It's negative where the step releases energy. The product is the minimum in which this path ends, and may not be the lowest.", "eV": {"r²SCAN+rVV10": 0.22, "CCSD(T) on a cluster": 0.41, "HSE06-D3(BJ)": 0.41, "rev-vdW-DF2": 0.33, "RPBE": 0.87, "ωB97M-V": 0.35}, "agreement": "The slab's 4 methods with dispersion agree on the sign, and span 0.19 eV, or 86% of r²SCAN+rVV10's value. RPBE, without dispersion, has the same sign as r²SCAN+rVV10.", "zero_point_term_to_add_eV": {"r²SCAN+rVV10": 0.16}}], "rate_constants": {"about": "log₁₀ of rates in s⁻¹ over one saddle at one site, by harmonic transition-state theory. Each takes its method's energies, and r²SCAN+rVV10's quantum vibrations of the atoms that the zero-point terms cover, with those under 50 cm⁻¹ raised to that. The spread is that of the methods with dispersion. It isn't the whole error, since tunnelling, other paths, anharmonic motion and the other atoms' entropy are left out. None is given where a barrier is too low for the theory, or from a molecule that the method binds by under 3kT. They haven't been checked against measurements, and aren't rates of growth or etching.", "tables": [{"of": "From the gas over saddle 2. It's for a free site and an ideal gas at 1 Torr, and holds while adsorbed molecules mostly desorb again. None is given where they would mostly fill the site.", "rates": [{"celsius": 250, "log10_per_second": {"r²SCAN+rVV10": -3.5, "CCSD(T) on a cluster": -5.9, "HSE06-D3(BJ)": -5.4, "rev-vdW-DF2": -4.4, "RPBE": -9.9, "ωB97M-V": -4.6}, "spread_in_decades": 2.4}, {"celsius": 600, "log10_per_second": {"r²SCAN+rVV10": -1.2, "CCSD(T) on a cluster": -2.7, "HSE06-D3(BJ)": -2.4, "rev-vdW-DF2": -1.8, "RPBE": -5.1, "ωB97M-V": -1.9}, "spread_in_decades": 1.5}]}, {"of": "From the path's start over saddle 2. The molecule can desorb instead, so this doesn't rank gases by how readily they react.", "rates": [{"celsius": 25, "log10_per_second": {"r²SCAN+rVV10": -10.4, "CCSD(T) on a cluster": -12.0, "HSE06-D3(BJ)": -12.5, "rev-vdW-DF2": -11.0, "RPBE": -16.6, "ωB97M-V": -10.4}, "spread_in_decades": 2.1}, {"celsius": 250, "log10_per_second": {"r²SCAN+rVV10": -0.7, "CCSD(T) on a cluster": -1.6, "HSE06-D3(BJ)": -1.9, "rev-vdW-DF2": -1.0, "RPBE": -4.2, "ωB97M-V": -0.6}, "spread_in_decades": 1.3}, {"celsius": 600, "log10_per_second": {"r²SCAN+rVV10": 4.5, "CCSD(T) on a cluster": 4.0, "HSE06-D3(BJ)": 3.8, "rev-vdW-DF2": 4.4, "RPBE": 2.4, "ωB97M-V": 4.6}, "spread_in_decades": 0.8}]}, {"of": "Backwards from the path's end over saddle 2.", "rates": [{"celsius": 25, "log10_per_second": {"r²SCAN+rVV10": 8.6, "CCSD(T) on a cluster": 7.6, "HSE06-D3(BJ)": 8.5, "rev-vdW-DF2": 8.9, "RPBE": 8.4, "ωB97M-V": 8.8}, "spread_in_decades": 1.3}, {"celsius": 250, "log10_per_second": {"r²SCAN+rVV10": 10.6, "CCSD(T) on a cluster": 10.0, "HSE06-D3(BJ)": 10.5, "rev-vdW-DF2": 10.7, "RPBE": 10.4, "ωB97M-V": 10.7}, "spread_in_decades": 0.7}, {"celsius": 600, "log10_per_second": {"r²SCAN+rVV10": 11.6, "CCSD(T) on a cluster": 11.3, "HSE06-D3(BJ)": 11.6, "rev-vdW-DF2": 11.7, "RPBE": 11.6, "ωB97M-V": 11.7}, "spread_in_decades": 0.4}]}]}, "notes": ["Where two minima follow each other on the path, the saddle between them wasn't located. They can differ in conformation or in bonding.", "A separate search over sites and conformers found no product of this equation alone that lies more than 0.05 eV below this path's."], "states": {"about": "All of these are r²SCAN+rVV10's, unless a key names another method. An atom's number is its place in the cell, and a bonded neighbour is any atom within about 1.3 times the sum of the covalent radii, which at a saddle can be a mere contact. Energies count from the surface before the step, with any arriving gas far away. An imaginary wavenumber is from DFT's curvature along a direction that the optimiser's model gave, so its size is a lower limit. Stiff vibrations are the harmonic ones above 1300 cm⁻¹, of the atoms around the reacting bonds alone. A slab's gap and edges are those of the whole thin slab at its k-points, surface states and underside included, so they aren't the material's own. Where a molecule has no bound empty level, its LUMO is a state of its box. The dipole is the whole cell's, and is positive where its positive end is on top.", "in_order": [{"state": "the surface before the step", "is": "a minimum", "lengths_Å": {"N99–H149": 2.24, "N143–H149": 1.01, "Si85–N99": 1.71}, "stiff_vibrations_per_cm": [1532, 1540, 3418, 3525, 3527, 3624, 3625], "bonded_neighbours_Å": {"Si85": "N99 1.71, N94 1.73, N133 1.73, N79 1.73", "N99": "H132 1.02, Si72 1.71, Si85 1.71", "N143": "H149 1.01, H147 1.01, Si89 1.73", "H149": "N143 1.01"}, "bader_charges_e": {"Si85": 3.22, "N99": -2.03, "N143": -1.57, "H149": 0.4}, "gap_eV": {"r²SCAN+rVV10": 3.73, "HSE06-D3(BJ)": 4.21}, "band_edges_from_the_vacuum_eV": {"r²SCAN+rVV10": {"highest_filled": -4.25, "lowest_empty": -0.52}, "HSE06-D3(BJ)": {"highest_filled": -4.84, "lowest_empty": -0.63}}, "dipole_e_Å": 0.76, "angles_deg": {"Si85–N99–Si72": 128}}, {"state": "the arriving gas", "is": "a molecule of HF", "lengths_Å": {"F160–H161": 0.92}, "stiff_vibrations_per_cm": [4095], "bonded_neighbours_Å": {"F160": "H161 0.92", "H161": "F160 0.92"}, "bader_charges_e": {"F160": -0.72, "H161": 0.72}, "homo_lumo_gap_eV": {"r²SCAN+rVV10": 9.73, "HSE06-D3(BJ)": 10.74}}, {"state": "the path's start", "is": "a minimum", "energy_eV": -0.8, "lengths_Å": {"Si85–F160": 5.78, "N143–H161": 1.48, "N99–H149": 2.1, "F160–H161": 1.02, "N143–H149": 1.02, "Si85–N99": 1.72}, "stiff_vibrations_per_cm": [1540, 1589, 2211, 3377, 3413, 3527, 3562, 3624], "bonded_neighbours_Å": {"Si85": "N99 1.72, N94 1.73, N133 1.73, N79 1.73", "N99": "H132 1.02, Si72 1.71, Si85 1.72", "N143": "H147 1.01, H149 1.02, Si89 1.76", "H149": "N143 1.02", "F160": "H161 1.02", "H161": "F160 1.02"}, "bader_charges_e": {"Si85": 3.22, "N99": -2.03, "N143": -1.53, "H149": 0.43, "F160": -0.8, "H161": 0.68, "sum over the atoms from the gas": -0.12}, "gap_eV": {"r²SCAN+rVV10": 3.96, "HSE06-D3(BJ)": 4.5}, "dipole_e_Å": 0.32}, {"state": "saddle 1", "is": "a saddle", "energy_eV": -0.07, "lengths_Å": {"Si85–F160": 3.77, "N143–H161": 1.08, "N99–H149": 1.15, "F160–H161": 1.45, "N143–H149": 1.48, "Si85–N99": 1.8}, "angles_deg": {"H161–F160–Si85": 80, "N99–Si85–F160": 72, "F160–H161–N143": 168, "H149–N143–H161": 91, "N143–H149–N99": 168, "Si85–N99–H149": 117}, "imaginary_wavenumber_per_cm": 247, "bonded_neighbours_Å": {"Si85": "N133 1.71, N94 1.72, N79 1.73, N99 1.80", "N99": "H132 1.04, H149 1.15, Si72 1.79, Si85 1.80", "N143": "H147 1.01, H161 1.08, Si89 1.73", "H149": "N99 1.15", "F160": "none", "H161": "N143 1.08"}, "bader_charges_e": {"Si85": 3.21, "N99": -1.89, "N143": -1.65, "H149": 0.51, "F160": -0.82, "H161": 0.56, "sum over the atoms from the gas": -0.26}, "gap_eV": {"r²SCAN+rVV10": 4.15, "HSE06-D3(BJ)": 4.7}, "dipole_e_Å": 0.09}, {"state": "intermediate 1", "is": "a minimum", "energy_eV": -0.08, "lengths_Å": {"Si85–F160": 3.71, "N143–H161": 1.07, "N99–H149": 1.09, "F160–H161": 1.51, "N143–H149": 1.64, "Si85–N99": 1.81}}, {"state": "intermediate 2", "is": "a minimum", "energy_eV": -0.03, "lengths_Å": {"Si85–F160": 3.29, "N143–H161": 1.03, "N99–H149": 1.04, "F160–H161": 1.61, "N143–H149": 2.26, "Si85–N99": 1.84}}, {"state": "saddle 2", "is": "a saddle", "energy_eV": 0.5, "lengths_Å": {"Si85–F160": 2.3, "N143–H161": 1.01, "N99–H149": 1.03, "F160–H161": 1.96, "N143–H149": 1.96, "Si85–N99": 1.82}, "angles_deg": {"H161–F160–Si85": 120, "N99–Si85–F160": 71, "F160–H161–N143": 125, "H149–N143–H161": 69, "N143–H149–N99": 153, "Si85–N99–H149": 103}, "imaginary_wavenumber_per_cm": 176, "bonded_neighbours_Å": {"Si85": "N133 1.72, N79 1.75, N94 1.75, N99 1.82", "N99": "H149 1.03, H132 1.04, Si72 1.80, Si85 1.82", "N143": "H147 1.01, H161 1.01, Si89 1.73", "H149": "N99 1.03", "F160": "none", "H161": "N143 1.01"}, "bader_charges_e": {"Si85": 3.21, "N99": -1.81, "N143": -1.59, "H149": 0.49, "F160": -0.84, "H161": 0.43, "sum over the atoms from the gas": -0.41}, "gap_eV": {"r²SCAN+rVV10": 3.89, "HSE06-D3(BJ)": 4.39}, "dipole_e_Å": 0.54}, {"state": "the path's end", "is": "a minimum", "energy_eV": 0.22, "lengths_Å": {"Si85–F160": 1.76, "N143–H161": 1.01, "N99–H149": 1.04, "F160–H161": 2.2, "N143–H149": 1.8, "Si85–N99": 1.84}, "bonded_neighbours_Å": {"Si85": "N133 1.75, N79 1.78, N99 1.84, N94 1.85, F160 1.76", "N99": "H132 1.03, H149 1.04, Si72 1.79, Si85 1.84", "N143": "H147 1.01, H161 1.01, Si89 1.75", "H149": "N99 1.04", "F160": "Si85 1.76", "H161": "N143 1.01"}, "bader_charges_e": {"Si85": 3.24, "N99": -1.78, "N143": -1.55, "H149": 0.47, "F160": -0.89, "H161": 0.4, "sum over the atoms from the gas": -0.49}, "gap_eV": {"r²SCAN+rVV10": 3.71, "HSE06-D3(BJ)": 4.21}, "dipole_e_Å": 0.69}]}, "structures": {"about": "Positions in Å of the reacting groups and the atoms that hold them, with the vacuum along +z. The minima and saddles are r²SCAN+rVV10's. The slab is periodic in its plane, so two bonded atoms may be printed a cell apart.", "the path's start": "Si72 -1.16 2.41 11.55; N79 1.95 1.37 11.56; Si85 1.54 2.21 13.02; Si89 -2.70 0.21 12.99; N94 2.19 3.80 13.18; N99 -0.17 2.43 12.95; H132 -0.47 3.15 13.60; N133 2.09 1.38 14.43; N143 -2.13 0.92 14.50; H147 -2.71 1.65 14.89; H149 -1.19 1.29 14.39; F160 -2.18 -1.09 15.98; H161 -2.14 -0.23 15.43", "saddle 1": "Si72 -1.20 2.43 11.51; N79 1.93 1.38 11.57; Si85 1.56 2.19 13.05; Si89 -2.66 0.21 13.03; N94 2.17 3.79 13.16; N99 -0.22 2.44 13.00; H132 -0.40 3.34 13.49; N133 1.97 1.36 14.49; N143 -1.95 1.02 14.38; H147 -2.52 1.61 14.97; H149 -0.87 1.77 13.69; F160 -0.04 -0.10 15.58; H161 -1.22 0.48 14.97", "saddle 2": "Si72 -1.22 2.44 11.52; N79 1.92 1.35 11.63; Si85 1.53 2.15 13.13; Si89 -2.69 0.18 13.04; N94 2.16 3.79 13.11; N99 -0.24 2.56 13.03; H132 -0.42 3.47 13.49; N133 2.24 1.65 14.62; N143 -2.22 1.00 14.50; H147 -2.94 1.09 15.20; H149 -0.67 1.87 13.66; F160 0.31 0.36 13.89; H161 -1.34 0.67 14.90", "the path's end": "Si72 -1.23 2.46 11.51; N79 1.92 1.35 11.61; Si85 1.40 1.99 13.20; Si89 -2.68 0.19 13.03; N94 2.10 3.70 13.13; N99 -0.32 2.63 13.04; H132 -0.43 3.58 13.41; N133 2.26 1.64 14.68; N143 -2.12 0.99 14.47; H147 -2.82 1.16 15.18; H149 -0.92 2.08 13.70; F160 0.50 0.53 13.59; H161 -1.29 0.59 14.87"}, "run_times": ["search for the lowest product with the learned potential PET-MAD and D3(BJ), 3 runs (161 atoms): 592 to 1,178 s each on 16 vCPUs (AMD EPYC).", "search for the step's paths with the learned potential PET-MAD and D3(BJ) (161 atoms): 6,256 s on 16 vCPUs (AMD EPYC).", "starts for a second search with the learned potential PET-MAD and D3(BJ) (161 atoms): 877 s on 8 vCPUs (AMD EPYC).", "searches for saddles and their ends with a learned potential, and not DFT (161 atoms): 80 s on one shared H100.", "single points on a second search's paths with the learned potential PET-MAD and D3(BJ) (161 atoms): 140 s on 4 vCPUs (Intel Xeon).", "r²SCAN+rVV10 relaxation, with the learned potential PET-MAD choosing the steps, 9 runs (159 to 161 atoms): 33 to 125 s each on 16 vCPUs (AMD EPYC, Intel Xeon).", "r²SCAN+rVV10 single point, with a search for lower electronic states, 15 runs (159 to 161 atoms): 47 to 205 s each on 16 vCPUs (AMD EPYC, Intel Xeon).", "r²SCAN+rVV10 relaxation of a molecule in the DFT code, with the learned potential PET-MAD choosing the steps (2 atoms): 11 s on 8 vCPUs (AMD EPYC).", "r²SCAN+rVV10 single point of a molecule in the DFT code, with a search for lower electronic states (2 atoms): 17 s on 8 vCPUs (AMD EPYC).", "r²SCAN+rVV10 search for saddles and their ends in the DFT code, with the learned potential PET-MAD choosing the steps (161 atoms): 1,191 s on 16 vCPUs (Intel Xeon).", "first guesses at the step's saddles with the learned potential PET-MAD and D3(BJ) (161 atoms): 375 s on 16 vCPUs (Intel Xeon).", "relaxations with a learned potential, and not DFT (161 atoms): 33 s on one shared H100.", "checks of the proposed structures with the learned potential PET-MAD and D3(BJ) (161 atoms): 21 s on 8 vCPUs (AMD EPYC).", "rev-vdW-DF2 single point of a molecule in the DFT code, with a search for lower electronic states (2 atoms): 9 s on 8 vCPUs (AMD EPYC).", "RPBE single point of a molecule in the DFT code, with a search for lower electronic states (2 atoms): 6 s on 8 vCPUs (AMD EPYC).", "HSE06-D3(BJ) single point of a molecule in the DFT code, with a search for lower electronic states (2 atoms): 12 s on 8 vCPUs (AMD EPYC).", "ωB97M-V single point of a molecule in the DFT code, with a search for lower electronic states (2 atoms): 30 s on 8 vCPUs (AMD EPYC).", "rev-vdW-DF2 single point, with a search for lower electronic states (159 atoms): 31 s on 16 vCPUs (AMD EPYC).", "RPBE single point, with a search for lower electronic states (159 atoms): 23 s on 16 vCPUs (AMD EPYC).", "HSE06-D3(BJ) single point, with a search for lower electronic states (159 atoms): 17 s on one H200.", "ωB97M-V single point, with a search for lower electronic states (159 atoms): 26 s on one H200.", "rev-vdW-DF2 single points on 4 structures in the DFT code, with a search for lower electronic states (161 atoms): 259 s on 16 vCPUs (AMD EPYC).", "RPBE single points on 4 structures in the DFT code, with a search for lower electronic states (161 atoms): 371 s on 16 vCPUs (Intel Xeon).", "HSE06-D3(BJ) single points on 4 structures in the DFT code, with a search for lower electronic states (161 atoms): 49 s on one H200.", "ωB97M-V single points on 4 structures in the DFT code, with a search for lower electronic states (161 atoms): 98 s on one H200.", "r²SCAN+rVV10 force constants by finite differences in the DFT code, 5 runs (159 to 161 atoms): 869 to 1,644 s each on 16 vCPUs (AMD EPYC, Intel Xeon).", "r²SCAN+rVV10 force constants by finite differences in the DFT code (2 atoms): 25 s on 8 vCPUs (AMD EPYC).", "search for adsorbed complexes with the learned potential PET-MAD and D3(BJ), 2 runs (161 atoms): 906 to 1,009 s each on 16 vCPUs (AMD EPYC, Intel Xeon).", "single points of a molecule or a capped cluster in HSE06-D3(BJ), ωB97M-V, r²SCAN+rVV10, in a triple-zeta basis, in the DFT code, 6 runs (2 to 25 atoms): 3 to 73 s each on 8 vCPUs (AMD EPYC, Intel Xeon).", "CCSD(T) of a molecule or a capped cluster in a triple-zeta basis, with MP2 in a quadruple-zeta one, in the DFT code (23 atoms): 172 s on 16 vCPUs (AMD EPYC).", "CCSD(T) of a molecule or a capped cluster in a triple-zeta basis, with MP2 in a quadruple-zeta one, in the DFT code (2 atoms): 4 s on 8 vCPUs (AMD EPYC).", "CCSD(T) of a molecule or a capped cluster in a triple-zeta basis, with MP2 in a quadruple-zeta one, in the DFT code, 4 runs (25 atoms): 54 to 115 s each on 32 vCPUs (AMD EPYC)."]}